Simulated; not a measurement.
{"formula": "Ti2ZnC", "space_group": "P6_3/mmc", "property": "Raman spectrum", "method": {"name": "harmonic modes at Γ, from force constants by perturbation theory in r²SCAN", "program": "The DFT code, with our own scripts for the modes and their symmetries", "known_error": "In our tests on 8 metals, half of 23 measured Raman lines were met within 2.1%, but three were 13 to 15% off."}, "notes": ["The lines' areas aren't calculated.", "The k-points can move a metal's low modes far: in our tests a denser mesh raised one by half in one metal, and made a large imaginary one real in another."], "caution": "Some of these results are doubtful; see the notes after them.", "values": {"lines_allowed_by_symmetry": 4, "strongest_line_cm-1": null, "strongest_line_percent_of_area": null, "strongest_line_efficiency_1e-9_per_cm_per_sr": null, "total_efficiency_1e-9_per_cm_per_sr": null, "lines": [{"frequency_cm-1": 93, "symmetry": "E2g", "kinetic_energy_and_motion": "Zn 99%"}, {"frequency_cm-1": 252, "symmetry": "E1g", "kinetic_energy_and_motion": "Ti 100%"}, {"frequency_cm-1": 254, "symmetry": "E2g", "kinetic_energy_and_motion": "Ti 99%"}, {"frequency_cm-1": 354, "symmetry": "A1g", "kinetic_energy_and_motion": "Ti 100%"}], "optical_modes_by_where_symmetry_allows_them": {"Raman": "A1g + E1g + 2E2g", "infrared": "2A2u + 2E1u", "neither Raman nor infrared": "2B1g + 2B2u + 2E2u"}}, "structure": {"cell": {"a": 3.042, "c": 13.663}, "sites": [["Ti", "4f", "1/3", "2/3", 0.5846], ["Zn", "2c", "1/3", "2/3", 0.25], ["C", "2a", 0, 0, 0]], "relaxed_in": "r²SCAN", "starting_structure": "a calculated one from the Open Quantum Materials Database"}, "ground_state": {"method": "r²SCAN", "program": "dft", "energy_above_hull_meV_per_atom": 62, "magnetic_order": "none"}, "notes_on_the_results": {"notes": ["In r²SCAN the crystal has no gap, so any laser would be in resonance.", "A separate calculation of its harmonic spectrum, by frozen waves, found no imaginary mode at its own wavevectors.", "The remaining notes are on the crystal's structure and ground state.", "Another structure of this formula, one from Alexandria in space group R-3m, lies 28 meV per atom below the crystal."]}, "run_times": {"this_property": ["r²SCAN DFPT Γ-point phonons with their ground state (8 atoms, 1,024 k-points): 7.0 min on 16 vCPUs (Intel Xeon)."]}}